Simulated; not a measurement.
{"formula": "Li2CuF4", "space_group": "P4_122", "property": "magnetic ground state among collinear orders", "method": {"name": "r²SCAN+U (U = 3 eV on Cu)", "program": "dft", "known_error": "It can choose the wrong order, or give one to a crystal that really has none, and on three antiferromagnets of divalent Cu in our tests, r²SCAN with a U made the strongest coupling 1.3 to 1.9 times the measured one. Its competing phases and elements may have used any of our builds. Put on one zero, their energies agreed within 0.13 meV per atom in nine of ten, but about one magnetic run in fifty ended in another state."}, "notes": ["The moments are spins alone, and a site's is that within a sphere whose radius is about 0.4 of its atom's shortest bond.", "A label such as F1 counts that element's sites, in the structure's order.", "In our tests on five chlorides and bromides, the gap in r²SCAN with a U was up to 1.5 eV too narrow. We have tested no fluoride, whose gap may be several eV too narrow."], "caution": "Some of these results are doubtful; see the notes after them.", "values": {"magnetic_order": "antiferromagnetic", "kind_of_order_is_decided_in_this_method": true, "net_moment_μB_per_formula_unit": 0.0, "site_moments_μB": {"Cu": [0.8, -0.8], "F1": [0.05, -0.05], "F2": [0.05, -0.05]}, "list_of_orders": [{"order": "the ground state's order (spins opposed in all of the Cu–Cu pairs at 3.06 Å, none at 4.98 Å and all at 5.16 Å)", "energy_meV_per_magnetic_atom": -1.0}, {"order": "spins opposed in half of the Cu–Cu pairs at 3.06 Å, half at 4.98 Å and none at 5.16 Å", "energy_meV_per_magnetic_atom": -1.0}, {"order": "spins opposed in none of the Cu–Cu pairs at 3.06 Å, all at 4.98 Å and all at 5.16 Å", "energy_meV_per_magnetic_atom": -1.0}, {"order": "spins opposed in none of the Cu–Cu pairs at 3.06 Å, half at 4.98 Å and half at 5.16 Å", "energy_meV_per_magnetic_atom": -0.5}, {"order": "parallel spins", "energy_meV_per_magnetic_atom": 0}]}, "structure": {"cell": {"a": 5.705, "c": 8.812}, "sites": [["Li", "4a", 0, 0.235, 0], ["Li", "4c", 0.2543, 0.2543, 0.375], ["Cu", "4b", 0.5, 0.2361, 0], ["F", "8d", 0.0072, 0.2543, 0.7592], ["F", "8d", 0.2558, 0.4711, 0.0045]], "relaxed_in": "r²SCAN+U (U = 3 eV on Cu)", "starting_structure": "a calculated one from the Alexandria database"}, "ground_state": {"method": "r²SCAN+U", "program": "dft", "energy_above_hull_meV_per_atom": 3}, "notes_on_the_results": {"notes": ["By their coarse meshes of k-points, the list's energies can be several meV off.", "Spins are opposed in all of the Cu–Cu pairs at 3.06 Å.", "This is the lowest state found from nine collinear starts. The list's distances and energies, per Cu, are from rougher runs with fewer k-points, on the structure relaxed from parallel spins. With the full k-points, and relaxed only where that promised a gain, this state lies 1.0 meV per Cu below parallel spins. Relaxing this order promised next to no gain, so its structure is the one to which the parallel start relaxed. The list leaves out further states, from +0.1 up.", "The electrons with a U may settle in several states, and this is the lowest that a search found in this cell."]}}